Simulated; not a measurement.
{"formula": "Y6RuCu5", "space_group": "Cmmm", "property": "plasma frequency and Fermi velocity", "method": {"name": "r²SCAN", "program": "The DFT code and BoltzTraP2 26.3.1", "known_error": "In our tests on 28 metals, its plasma frequencies missed the measured ones by 13% in the median and were mostly too high, most of all in the magnets Fe and FeSn, at 1.7 and 2.6 times the measured."}, "notes": ["BoltzTraP2 interpolated the bands from 6942 irreducible k-points. The sums over the Fermi surface are at 300 K, without spin–orbit coupling. The plasma frequency is Drude's, unscreened. All electrons are taken to have one mean free path λ, which isn't calculated. Correlations that make electrons heavier are left out."], "values": {"plasma_frequency_eV": 4.18, "rms_fermi_velocity_1e5_m_per_s": 4.52, "resistivity_times_mean_free_path_1e-16_ohm_m2": 13.4, "lowest_plasma_frequency_eV": 4.03, "highest_plasma_frequency_eV": 4.31, "resistivity_times_mean_free_path_along_best_axis_1e-16_ohm_m2": 12.6, "resistivity_times_mean_free_path_along_worst_axis_1e-16_ohm_m2": 14.3}, "structure": {"cell": {"a": 4.886, "b": 14.67, "c": 6.89}, "sites": [["Y", "4k", 0, 0, 0.2449], ["Y", "8n", 0, 0.3355, 0.247], ["Ru", "2b", 0.5, 0, 0], ["Cu", "2c", 0.5, 0, 0.5], ["Cu", "4i", 0, 0.1648, 0], ["Cu", "4j", 0, 0.1652, 0.5]], "relaxed_in": "r²SCAN", "starting_structure": "a calculated one from the Alexandria database"}, "ground_state": {"method": "r²SCAN", "program": "dft", "energy_above_hull_meV_per_atom": 18, "magnetic_order": "none"}, "notes_on_the_results": {"notes": ["The plasma frequency is 4.31 eV along a, 4.21 along c and 4.03 along b, with a root mean square of 4.18. On their own k-mesh, these sums have 0.67 states per eV and atom at the Fermi level.", "The resistivity times λ is 12.6 × 10⁻¹⁶ Ω m² along a, 13.4 along c and 14.3 along b, with a harmonic mean of 13.4."]}, "run_times": {"this_property": ["r²SCAN single point with band energies, 21 runs (12 atoms, 200 k-points): from 12 s (bands at 70 k-points) to 51 s (bands at 833 k-points) on 16 vCPUs (AMD EPYC), summing to 10 min.", "BoltzTraP2, band interpolation and Boltzmann transport, 5 runs (12 atoms, 9 bands): from 4 s (70 irreducible k-points) to 37 s (2,498 irreducible k-points) on 4 vCPUs (AMD EPYC), summing to 60 s.", "BoltzTraP2, band interpolation and Boltzmann transport (12 atoms, 9 bands, 6,942 irreducible k-points): 2.5 min on 32 vCPUs (Intel Xeon).", "Together these used 4.1 vCPU-hours."]}}